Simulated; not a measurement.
{"formula": "HgZn3Te4", "space_group": "Pmn2_1", "property": "point defect", "of": {"defect": "Zn on Hg's site"}, "method": {"name": "HSE06 supercell at one k-point, with the atoms held where r²SCAN+rVV10 left them after a search in PBEsol, and corrected for its size", "program": "VASP 6.6.1, with our DFT code for the band gap and the permittivities, and pydefect 0.10.1 for the correction", "known_error": "This sort of defect wasn't checked systematically, but donors' levels deeper than 0.1 eV were 0.3 eV from measured ones on average, and anion vacancies' 0.5 eV."}, "notes": ["Charges from +2 to −2 were calculated, in a supercell of 48 atoms whose images lie 10.4 Å apart. There, at one mean-value k-point, away from Γ, VASP relaxed 15 defect structures with PBEsol, and then, with r²SCAN+rVV10, the best at each charge that the defect held. A relaxation stops, often at its first step in the second functional, once it is predicted to gain under 4 meV more in the first or 8 meV in the second, and that gain is counted. One that runs out of steps may have up to 50 meV left. The size correction (after Kumagai and Oba) uses a static permittivity of 11.6 to 12.3 by axis.", "An electron that might trap itself beside it wasn't sought. Only the nearest neighbours are listed, so longer bonds may be left out.", "The remaining notes are on the crystal's structure and ground state.", "Without spin–orbit coupling, a narrow gap in r²SCAN+rVV10 of a compound of Sb, Te, Hg or Tl can be too wide as well as too narrow.", "With spin–orbit coupling a gap in r²SCAN+rVV10 is usually too narrow, so it needn't be nearer the real one than the gap without."], "structure": {"cell": {"a": 8.719, "b": 7.549, "c": 7.193}, "sites": [["Hg", "2a", 0, 0.1658, 0], ["Zn", "2a", 0, 0.8273, 0.4953], ["Zn", "4b", 0.2496, 0.335, 0.4935], ["Te", "2a", 0, 0.1617, 0.3906], ["Te", "2a", 0, 0.8155, 0.8617], ["Te", "4b", 0.2388, 0.6594, 0.3604]], "relaxed_in": "r²SCAN+rVV10", "starting_structure": "a calculated one from the Alexandria database"}, "values": {"host_band_gap_eV": 1.64, "stable_charges": [0], "transition_levels": []}, "ground_state": {"method": "r²SCAN+rVV10", "program": "our DFT code", "energy_above_hull_meV_per_atom": 9, "magnetic_order": "none"}, "notes_on_the_results": {"notes": ["VASP then ran HSE06 on one of the defect's structures and on the perfect cell, with the atoms held. Those are the states that were stable in r²SCAN or might become so, and the hybrid hasn't tested any other charge. The valence-band top is the perfect cell's highest level, moved by r²SCAN's step from its k-point to the true top, and the gap of 1.6 eV is HSE06's by our DFT code. These values leave out spin–orbit coupling, which narrows the ground state's gap by 0.25 eV.", "The defect is neutral at every Fermi level, with no level found in the gap. No positive state was found to be stable in the gap. No negative state was found to be stable in the gap.", "Counting from the valence-band top, the study from r²SCAN+rVV10's energies, in the same gap, has no level in the gap.", "At a charge of 0, it has 4 Te at 2.67 Å, where Hg had 4 Te at 2.82 Å."]}, "run_times": {"this_property": ["Our DFT code, r²SCAN single point, 2 runs (16 atoms): 12 s (24 k-points) and 52 s (96 k-points) on 4 vCPUs.", "Our DFT code, r²SCAN single point with band energies (16 atoms, 24 k-points, bands at 54 k-points): 18 s on 16 vCPUs (AMD EPYC).", "Our DFT code, r²SCAN single point with band energies, 2 runs (16 atoms): 21 s (54 k-points, bands at 4 k-points) and 34 s (24 k-points, bands at 9 k-points) on 4 vCPUs.", "Our DFT code, HSE06 single point with band energies (16 atoms, 36 k-points, bands at 2 k-points): 2.8 min on 32 vCPUs (AMD EPYC).", "Our DFT code, r²SCAN DFPT Γ-point phonons, permittivity and Born charges with their ground state (16 atoms, 48 k-points, 180-point k-mesh for the density and further k-points of its own for the field's response): 13 min on 16 vCPUs (Intel Xeon).", "pydefect, finite-size charge corrections, 12 runs: 2 to 3 s each on 4 vCPUs (AMD EPYC), summing to 30 s.", "Its runs, timed or not, include those on the perfect crystal, and the semilocal search for the defect's structures."]}}